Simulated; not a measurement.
{"film": "amorphous In–Ga–Zn oxide (In:Ga:Zn = 2:3:1)", "defect": "one added H", "method": "Plane-wave PAW DFT in VASP 6.6.1, with the potentials In_d, Ga_d_GW, Zn, O and H, at 450 eV, in a periodic amorphous cell of about 72 metal atoms, made self-consistent at the one k-point (¼, ¼, ¼). Each run begins with a rough one in PBEsol, which in a charged cell gives a BRMIX warning, as it starts from neutral atoms. Every run is a single point at a structure that r²SCAN relaxed in our DFT code, in a cell that a learned potential had quenched. A defect's structure is a minimum from a search about one site. It needn't be the lowest there, nor its charge the stable one. The cell has one defect for about 100 O, and a uniform background cancels any charge. Its O are matched to the perfect film's by the least movement, which also names any vacant site, and a distance from the defect is from the nearest of that site and its H. r²SCAN and LAK are meta-GGAs, and HSE06 is a screened hybrid. A quadrupole coupling, as NMR sees it, is C_Q = eQV_zz/h, where V_zz is the largest principal value in size of the electric field gradient at the nucleus, with the atoms at rest and no spin. η is that tensor's asymmetry, from 0 to 1, and near 1 the sign of C_Q means little. Q is 2.85783 for ²H, −25.58 for ¹⁷O, 772 for ¹¹⁵In, 107 for ⁷¹Ga and 122 for ⁶⁷Zn, in mb (Pyykkö, Mol. Phys. 116, 1328, 2018), the last good to 8%. The cores are frozen, so their polarisation is left out. The atoms described are any H, any hydroxyl's O, the nearest metal to any H on metal and, where electrons are trapped, the nearby metal or pair of metals whose spheres gain most s electrons in r²SCAN. Beside an H, those must also match the metals that hold the electrons in our DFT code. If that leaves no O or no metal, the most changed one is added, which is that within 4 Å whose 1s level the defect moves most, up or down. In, Ga and Zn count as bonded to O within 2.65, 2.35 and 2.5 Å, and to H within 2.45, 2.2 and 2.25, and H to O within 1.3.", "film's_making": "The film is modelled by 8 cubic, periodic and stoichiometric cells of 174 atoms, with no surface and no hydrogen of their own. A learned potential cooled each from a melt, at 10 K/ps from 1,900 to 700 K, at no pressure. r²SCAN relaxed the cells to zero pressure, though a cube keeps a shear stress of about 1 GPa, and aged them: it put a vacancy (neutral, and +2) or a proton at each O, or a hydride beside each metal atom, relaxed, undid that and relaxed again, and kept any form that was over 0.04 eV lower with no O–O or metal–metal bond. A wider search can still find lower ones. A sputtered or ALD film isn't made so, and its structure may differ.", "known_errors": "Against PySCF's r²SCAN with all electrons in 11 small molecules, the gradients at In, Ga and Zn were on average 10 to 12% too small with the usual potentials, and 2 to 4% with semicore ones, which free the next s and p shells. With either they were about 4% too small at O, and 3% too large at H. In four cells of amorphous InGaZnO₄, semicore potentials raised In's by 10%, Ga's by 9% and Zn's by 4%. No value here is corrected for that. In five defects' cells with the usual potentials, a cutoff of 600 eV or four k-points moved an element's in r²SCAN by under 1% on average. No larger cell was tried, and no second code has repeated a film.", "lab_check": "Against seven measured couplings of Zn, Ga and O in crystalline oxides and hydroxides, r²SCAN's median miss was 20%, which misses our bar of 15%, LAK's 20% and HSE06's 18%. r²SCAN's were 20 to 26% too small at three Ga, 43% at the one Zn, and up to 17% too large at three O. With semicore potentials, which we tried afterwards, its median miss was 18%. We found none at In or H, or in a film.", "series": "Quadrupole couplings: added H atoms in amorphous In–Ga–Zn oxide (In:Ga:Zn = 2:3:1)", "cell": {"name": "cell 7, site 160", "atoms_with_no_defect": "In24 Ga36 Zn12 O102", "side_Å": 12.98, "film's_density_g/cm³": 5.81}, "charge": "−1", "hydrogen_is": "H on metal", "atoms_within_4_Å_of_the_defect_or_described_below,_by_their_numbers_in_this_cell,_xyz_in_Å": "H 174: 0.00 0.00 0.00; In 18: 0.48 1.53 -0.80; In 22: -1.18 -1.47 -0.84; O 158: 0.11 -2.36 0.71; O 77: -2.52 -0.62 0.47; Ga 48: 1.56 -1.56 1.52; O 82: 0.38 -1.35 -2.34; Ga 59: 0.30 1.32 2.48; O 76: 1.61 0.05 2.36; O 139: 2.47 0.77 -1.28; O 113: 0.72 2.58 1.10; O 141: -1.45 2.31 -1.11; O 140: -1.51 1.30 2.31; In 16: 2.44 -1.30 -1.57; O 160: 0.64 1.60 -2.99; O 137: -2.24 -0.48 -2.63; O 85: 2.97 -1.87 0.39; In 15: -2.56 2.33 0.82; In 21: -2.48 -0.65 2.56", "about_this_form": ["This form is a minimum in r²SCAN, but not in HSE06. Relaxing it in HSE06 in our DFT code led to another structure, with a move of 0.5 Å. All values here, HSE06's included, are at r²SCAN's structure.", "This form came from a search for H on metal, which usually isn't the lowest at this charge: in r²SCAN a hydroxyl beside a metal–metal bond is often lower.", "The film doesn't go back once this defect is undone, so its changes include a lasting rearrangement."], "nuclei": [{"nucleus": "²H of atom 174", "is": "an H on metal", "neighbours_(and_how_many_O_each_metal_has)": "In at 1.79 Å (4 O), In at 2.06 Å (5 O); nearest O at 2.47 and 2.64 Å", "C_Q_MHz": {"r²SCAN": 0.056, "LAK": 0.058, "HSE06": 0.057}, "η": {"r²SCAN": 0.32, "LAK": 0.32, "HSE06": 0.34}}, {"nucleus": "¹⁷O of atom 76", "is": "the most changed O within 4 Å", "neighbours_(and_how_many_O_each_metal_has)": "Ga at 1.82 Å (4 O), Ga at 1.82 Å (4 O), Zn at 2.15 Å (5 O)", "from_the_defect_Å": 2.85, "in_the_perfect_film": "Ga at 1.80 Å (4 O), Ga at 1.85 Å (4 O), Zn at 1.96 Å (4 O)", "moved_from_there_Å": 0.26, "in_the_perfect_film_in_r²SCAN": {"C_Q_MHz": 4.99, "η": 0.54}, "C_Q_MHz": {"r²SCAN": 5.25, "LAK": 4.96, "HSE06": 5.41}, "η": {"r²SCAN": 0.49, "LAK": 0.47, "HSE06": 0.52}}, {"nucleus": "¹¹⁵In of atom 18", "is": "the nearest metal to an H on metal", "neighbours": "O at 2.11, 2.18, 2.18 and 2.20 Å; H at 1.79 Å; nearest metal Ga at 2.82 Å", "from_the_defect_Å": 1.79, "in_the_perfect_film": "O at 2.09, 2.14, 2.16, 2.17 and 2.23 Å; nearest metal Ga at 2.83 Å", "moved_from_there_Å": 0.14, "in_the_perfect_film_in_r²SCAN": {"C_Q_MHz": 274, "η": 0.72}, "C_Q_MHz": {"r²SCAN": 193, "LAK": 188, "HSE06": 199}, "η": {"r²SCAN": 0.06, "LAK": 0.07, "HSE06": 0.03}}], "other_atoms_within_4_Å": {"columns": "the atom (and its neighbours), its distance from the defect in Å, C_Q in MHz in the perfect film in r²SCAN, the same here in r²SCAN, LAK and HSE06, and η here in r²SCAN", "rows": ["In 22 (5 O and 1 H, was 6 O) 2.06 290 190 188 200 0.83", "O 158 (InGa2, was In2Ga) 2.47 4.53 4.89 4.51 5.18 0.21", "O 77 (In2Zn) 2.64 3.71 4.63 4.25 4.86 0.55", "Ga 48 (4 O) 2.68 18.8 -12.0 -12.0 -12.5 0.46", "O 82 (In4) 2.73 1.06 1.18 1.17 1.16 0.81", "Ga 59 (4 O) 2.83 24.6 -22.2 -22.3 -23.0 0.77", "O 139 (In2Ga) 2.88 4.30 4.88 4.61 4.99 0.32", "O 113 (InGa2Zn) 2.90 2.72 -2.61 -2.52 -2.69 0.93", "O 141 (In3Zn) 2.94 -3.89 -2.82 -2.66 -2.95 0.07", "O 140 (In2Ga) 3.05 -3.16 3.52 -3.28 3.71 0.98", "In 16 (5 O) 3.18 264 256 253 267 0.67", "O 160 (In2GaZn) 3.45 3.41 3.36 3.17 3.52 0.55", "O 137 (In4) 3.49 -1.65 1.81 1.68 1.94 0.95", "O 85 (InGa2) 3.53 5.53 5.97 5.54 6.20 0.61", "In 15 (5 O) 3.56 187 207 205 218 0.57", "In 21 (5 O, was 6 O) 3.63 173 202 200 211 0.46"]}, "run_times": ["r²SCAN ground state, with core levels and field gradients, in VASP, 2 runs (174 to 175 atoms): 487 to 748 s each on 16 vCPUs (AMD EPYC, Intel Xeon).", "LAK ground state, with core levels and field gradients, in VASP (175 atoms): 1,049 s on 16 vCPUs (AMD EPYC).", "HSE06 ground state, with core levels and field gradients, in VASP (175 atoms): 4,325 s on 16 vCPUs (Intel Xeon)."]}